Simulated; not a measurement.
{"material": "amorphous SiO₂", "defect": "interstitial Zn", "method": "These results are calculated by density functional theory, in the hybrid HSE06 unless a key names another functional. The film is modelled by 6 periodic cells, with no surface, which were chosen from 12 for a low energy, a wide gap and few dangling bonds. First the learned potential PET-MAD-S 1.6 quenched them from the melt at about 80 K/ps, with springs to keep hot anions from pairing. r²SCAN then aged each by keeping whichever of over 100 local disturbances lowered it, and r²SCAN+rVV10 relaxed it to zero stress. Plain r²SCAN then relaxed its atoms once more. Each site is a random hollow of a cell. The film only relaxes about the defect, and isn't melted or annealed with it, so an impurity that was there during growth may be bonded otherwise. The search can move the defect by a bond or more, and to another place at each charge. Our plane-wave PAW DFT code relaxed each charge at fixed volume and spin, first in r²SCAN (500 eV) from distorted starts and from the neighbouring charges' structures, and then in HSE06 (450 eV) from the best of those, at the k-point (¼, ¼, ¼), with Γ too for the band edges. Spin–orbit coupling and zero-point motion are left out. Charged cells have Kumagai and Oba's correction, and vertical levels that of Gake et al., both in our own code, with the film's dielectric constants from perturbation theory in r²SCAN, at Γ in one to three of its cells.", "known_error": "In our tests, mostly on vacancies, H and main-group guests in oxides and nitrides, a site's thermodynamic level in HSE06 moved by 0.05 eV in VASP at the same structures (root mean square), by 0.2 in a cell four times as large, and by 0.2 with 60% more starts, which moved a mean of six sites by 0.1. Most hardly moved, and a few by 1 eV or more. Those starts moved HSE06's vertical levels by 0.4 eV, and formation energies in both HSE06 and r²SCAN by 0.2, apart from two sites in Si₃N₄. Where we compared them, HSE06's gaps of such cells lay from about 1.5 eV under measured ones (SiO₂ and AlN) to about 1 over (Nb₂O₅), so whether a level near an edge is in a real film's gap isn't settled.", "check_against_measurements": "In HSE06, eleven vertical levels in amorphous oxides were 0.9 eV from measured absorption, photoemission and detrapping energies (root mean square), which misses our bar of 0.6, though an absorption also has the attraction that these leave out. The error in a change was 1.2 eV, against 2.1 for predicting none. HSE06's thermodynamic levels in two silicate glasses failed against redox potentials in melts: under 80% of pairs were in order, and changes were worse than predicting none. A melt compensates each charge and these cells don't, and the errors follow the defect's charge, by about 1 eV for each unit.", "warnings": ["Some of these results are doubtful; see the notes after them."], "definitions": "A level is the Fermi level at which two relaxed charges are equal in energy, whatever barrier lies between them. A vertical level keeps the atoms of its first charge, and has no attraction between electron and hole. Each method's edges are its own highest filled and lowest empty levels of the same cell with nothing added. They can be tail states, and they and the film's own traps can lie on the miscoordinated atoms that a fast quench leaves. U is the level at which a charge gains an electron less that at which it loses one. It is given only at sites where every carrier is on or beside the defect, and the spin on the Zn changes in both steps with no bond between anions made or broken, so its mean needn't be the difference of the mean levels. A carrier counts as spread if under about half of it lies in a sphere of 15 atoms' volume. So small a cell can't hold a shallow, hydrogen-like state. A state with no unpaired electron is spin-restricted. Each method has its own state of each charge, which is the lowest that it found, except that one with a spread carrier has to be 0.7 eV lower to count, and one with a carrier trapped elsewhere 0.5 eV. Charges that weren't tried can be lower, as the film itself can trap further carriers. A bond is any contact within 0.45 Å of the covalent radii's sum that no third atom bridges at over 80°. Formation energies have the Fermi level at the method's own valence edge, and exchange atoms with hcp Zn. They leave out what the glass itself gained, where undoing the defect shows a gain. If the Zn held all the change, its formal valence would be the charge. An atom's spin or share is that in its Voronoi cell.", "charges_tried": ["+2", "+1", "0"], "site": "3 of 6", "place_angstrom": [0.64, 11.53, 2.95], "the_host_cells_atoms_by_number_of_bonds_in_r2scan": {"O": {"2": 72}, "Si": {"4": 36}}, "structure_before_relaxing_made_from_the_r2scan_host": {"lattice_angstrom": [[11.573, 0.278, -0.173], [0.278, 11.647, -0.398], [-0.173, -0.398, 12.012]], "positions_angstrom": {"O1": [11.55, 1.8, 0.83], "O2": [6.22, 11.76, 7.34], "O3": [9.06, 4.94, 7.55], "O4": [9.46, 1.67, 4.5], "O5": [2.82, 9.29, 10.07], "O6": [7.83, 0.16, 9.58], "O7": [5.97, 9.45, 3.18], "O8": [5.04, 8.09, 9.3], "O9": [9.36, 8.62, 0.98], "O10": [10.92, 0.62, 6.37], "O11": [7.13, 5.08, 9.16], "O12": [0.29, 8.32, 0.13], "O13": [6.18, 2.17, 6.28], "O14": [11.46, 4.52, 8.47], "O15": [6.84, 6.25, 6.73], "O16": [9.42, 6.23, 2.07], "O17": [9.95, 2.42, 8.13], "O18": [7.97, 3.73, 5.26], "O19": [4.25, 6.67, 6.3], "O20": [4.4, 7.66, 2.12], "O21": [3.64, 11.32, 11.55], "O22": [7.16, 9.54, 8.37], "O23": [1.06, 10.72, 11.32], "O24": [9.03, 8.34, 3.58], "O25": [0.81, 1.28, 8.5], "O26": [10.84, 4.31, 1.14], "O27": [2.21, 3.88, 9.85], "O28": [11.27, 8.5, 5.04], "O29": [9.69, 3.98, 3.41], "O30": [7.28, 8.12, 10.61], "O31": [9.84, 0.25, 11.17], "O32": [7.1, 7.46, 2.0], "O33": [9.38, 9.54, 9.69], "O34": [6.67, 11.41, 4.75], "O35": [1.03, 6.26, 1.43], "O36": [5.77, 2.05, 1.22], "O37": [2.91, 9.65, 0.79], "O38": [0.55, 5.64, 10.83], "O39": [10.62, 11.47, 8.32], "O40": [3.7, 2.53, 2.79], "O41": [3.81, 9.52, 7.5], "O42": [4.88, 0.26, 3.14], "O43": [10.87, 10.9, 0.81], "O44": [11.3, 9.16, 2.58], "O45": [2.97, 0.24, 9.46], "O46": [2.83, 4.79, 7.46], "O47": [3.2, 2.32, 7.94], "O48": [2.83, 7.27, -0.07], "O49": [8.33, 0.5, 6.56], "O50": [5.54, 6.06, 10.92], "O51": [5.14, 8.74, -0.09], "O52": [2.07, 9.24, 5.57], "O53": [10.55, 3.68, 5.95], "O54": [6.18, 2.53, 3.71], "O55": [4.28, 10.4, 4.9], "O56": [2.76, 7.27, 8.41], "O57": [4.34, 1.89, 10.96], "O58": [8.51, 7.28, 8.47], "O59": [1.81, 7.33, 3.75], "O60": [1.57, 6.69, 6.22], "O61": [5.64, 11.17, 9.85], "O62": [9.91, 10.68, 4.3], "O63": [0.06, 3.0, 11.02], "O64": [4.72, 4.18, 9.17], "O65": [2.75, 4.99, 2.92], "O66": [5.87, 7.0, 4.3], "O67": [11.7, 5.56, 3.37], "O68": [1.82, 3.33, 1.11], "O69": [5.49, 4.56, 5.28], "O70": [2.43, 0.01, 6.89], "O71": [6.23, 3.59, 11.29], "O72": [4.28, 4.17, 0.85], "Si73": [10.28, 3.91, 7.55], "Si74": [9.55, 11.15, 9.48], "Si75": [2.54, 10.13, 11.44], "Si76": [1.23, 6.99, 0.02], "Si77": [10.85, 9.31, 1.02], "Si78": [2.36, 0.97, 8.18], "Si79": [3.82, 8.29, 0.74], "Si80": [5.73, 7.65, 10.69], "Si81": [1.28, 7.89, 5.18], "Si82": [9.57, 0.42, 5.51], "Si83": [10.37, 9.19, 3.91], "Si84": [8.11, 8.6, 9.3], "Si85": [7.85, 5.89, 7.96], "Si86": [3.59, 8.6, 8.82], "Si87": [5.63, 6.13, 5.65], "Si88": [6.75, 11.07, 8.69], "Si89": [8.7, 7.67, 2.13], "Si90": [5.91, 4.7, 10.13], "Si91": [0.65, 4.19, 10.08], "Si92": [2.87, 6.34, 7.09], "Si93": [5.47, 10.8, 3.89], "Si94": [10.89, 1.11, 7.92], "Si95": [5.82, 7.87, 2.92], "Si96": [3.24, 10.19, 6.12], "Si97": [6.72, 0.65, 6.44], "Si98": [4.03, 0.35, 10.66], "Si99": [0.32, 3.05, 0.6], "Si100": [9.45, 3.27, 4.8], "Si101": [10.43, 5.05, 2.49], "Si102": [5.29, 3.13, 0.09], "Si103": [1.47, 5.98, 2.95], "Si104": [3.26, 3.78, 8.63], "Si105": [3.12, 3.77, 1.92], "Si106": [5.14, 1.8, 2.71], "Si107": [6.44, 3.27, 5.12], "Si108": [11.2, 0.36, 0.21], "Zn109": [0.64, 11.53, 2.95]}}, "gap_in_hse06_ev": 7.48, "gap_in_r2scan_ev": 6.37, "levels": [{"charges": "+2/+1", "above_valence_edge_in_hse06_ev": 3.03, "below_conduction_edge_in_hse06_ev": 4.45, "above_valence_edge_in_r2scan_ev": 2.12}, {"charges": "+1/0", "above_valence_edge_in_hse06_ev": 3.18, "below_conduction_edge_in_hse06_ev": 4.3, "above_valence_edge_in_r2scan_ev": 2.42}], "vertical_levels": [{"from_charge": "+2", "to_charge": "+1", "above_valence_edge_in_hse06_ev": 5.15, "below_conduction_edge_in_hse06_ev": 2.33}, {"from_charge": "+1", "to_charge": "+2", "above_valence_edge_in_hse06_ev": 0.47, "below_conduction_edge_in_hse06_ev": 7.01}, {"from_charge": "+1", "to_charge": "0", "above_valence_edge_in_hse06_ev": 5.17, "below_conduction_edge_in_hse06_ev": 2.31}, {"from_charge": "0", "to_charge": "+1", "above_valence_edge_in_hse06_ev": 1.76, "below_conduction_edge_in_hse06_ev": 5.72}], "u_by_charge_in_hse06_ev": {"+1": 0.15}, "states_in_hse06": [{"charge": "+2", "unpaired_electrons": 0, "lowest_of_the_charges_tried_at_fermi_levels": "below 3.03 eV", "formation_energy_in_r2scan_ev": -3.14, "correction_included_in_hse06_ev": 1.93, "bonds_of_the_added_Zn": "O at 1.97, O at 2.02, O at 2.08, O at 2.18 Å", "unpaired_electrons_tried_in_either_method": [0], "starts": {"HSE06": 1, "r²SCAN": 11}, "largest_force_ev_per_angstrom": 0.039, "relaxed_positions_of_atoms_that_moved_over_0.15_angstrom": {"O1": [11.39, 1.85, 0.88], "O3": [8.91, 4.82, 7.6], "O7": [5.76, 9.49, 3.0], "O8": [5.02, 8.25, 9.42], "O11": [7.04, 5.2, 9.23], "O13": [6.38, 2.21, 6.28], "O16": [9.28, 6.16, 2.15], "O18": [8.01, 3.85, 5.07], "O21": [3.81, 11.16, 11.53], "O23": [1.13, 10.84, 11.49], "O26": [10.87, 4.46, 1.08], "O29": [9.89, 3.86, 3.35], "O35": [1.23, 6.31, 1.43], "O37": [3.07, 9.67, 0.81], "O42": [4.91, 0.19, 2.98], "O48": [2.84, 7.33, -0.22], "O49": [8.36, 0.35, 6.52], "O50": [5.49, 6.18, 11.01], "O51": [5.22, 8.85, 0.01], "O64": [4.64, 4.28, 9.27], "O65": [2.66, 4.9, 3.03], "O67": [11.64, 5.72, 3.33], "Zn109": [5.0, 10.66, 1.02]}}, {"charge": "+1", "unpaired_electrons": 1, "carriers": "on or beside the defect", "lowest_of_the_charges_tried_at_fermi_levels": "above 3.03 eV and below 3.18 eV", "formation_energy_in_r2scan_ev": -1.02, "correction_included_in_hse06_ev": 0.56, "bonds_of_the_added_Zn": "O at 2.16, O at 2.17 Å", "atoms_with_most_spin": [{"atom": "Zn109", "spin": 0.76}], "unpaired_electrons_tried_in_either_method": [1], "starts": {"HSE06": 1, "r²SCAN": 20}, "largest_force_ev_per_angstrom": 0.036, "relaxed_positions_of_atoms_that_moved_over_0.15_angstrom": {"O11": [7.16, 4.92, 9.09], "O30": [7.23, 8.29, 10.67], "O50": [5.68, 6.06, 10.84], "O58": [8.4, 7.24, 8.58], "Zn109": [7.71, 10.02, 0.34]}}, {"charge": "0", "unpaired_electrons": 0, "carriers": "on or beside the defect", "lowest_of_the_charges_tried_at_fermi_levels": "above 3.18 eV", "formation_energy_in_r2scan_ev": 1.4, "bonds_of_the_added_Zn": "none", "unpaired_electrons_tried_in_either_method": [0, 2], "starts": {"HSE06": 1, "r²SCAN": 28}, "largest_force_ev_per_angstrom": 0.02, "relaxed_positions_of_atoms_that_moved_over_0.15_angstrom": {"Zn109": [1.56, 12.23, 3.4]}}], "notes_on_the_results": {"warnings": ["HSE06 often shares a hole between two O in silica, as at five of our six sites of Al there, where spin resonance finds it on one."]}}